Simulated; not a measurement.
{"formula": "SrGeO3", "space_group": "C2/c", "property": "lattice thermal conductivity", "of": {"temperature_K": 600}, "method": {"name": "the phonons' Boltzmann equation with three-phonon, four-phonon and isotope scattering, and wave-like tunnelling between branches, on forces from r²SCAN", "program": "The DFT code, phono3py 4.13 and FourPhonon 1.3, with our own scripts for the force constants", "known_error": "In our tests near 300 K, some in PBEsol, crystals that were too anharmonic for this method or had imaginary modes came out at 0.3 to 4 times the measured value."}, "notes": ["Wavevectors q are in the reciprocal axes of the conventional cell.", "The remaining notes are on the crystal's structure and ground state.", "The gap in r²SCAN is typically 20 to 30% too narrow, by our tests."], "caution": "Some of these results are doubtful; see the notes after them.", "values": {"conductivity_W_per_m_K": null}, "structure": {"cell": {"a": 12.563, "b": 7.273, "c": 11.265, "beta": 111.34}, "sites": [["Sr", "4c", 0.25, 0.25, 0], ["Sr", "8f", 0.0858, 0.2437, 0.4993], ["Ge", "4e", 0, 0.8433, 0.25], ["Ge", "8f", 0.1295, 0.4525, 0.2464], ["O", "4e", 0, 0.3505, 0.25], ["O", "8f", 0.0506, 0.0612, 0.899], ["O", "8f", 0.1161, 0.3011, 0.7486], ["O", "8f", 0.1252, 0.4067, 0.0951], ["O", "8f", 0.2277, 0.4038, 0.3944]], "relaxed_in": "r²SCAN", "starting_structure": "a measured one from the Crystallography Open Database"}, "ground_state": {"method": "r²SCAN", "program": "dft", "energy_above_hull_meV_per_atom": 0, "magnetic_order": "none"}, "notes_on_the_results": {"notes": ["The conductivity isn't settled, since at 600 K the calculated widths of its phonons are on average 8.5% of their frequencies, and we trust this perturbation theory only up to 8%. The fitted force constants give no imaginary phonon.", "The solution itself came to 1.34 W/(m K), as a mean over directions. That and the figures below may be far off, and count as no values. In our tests, crystals that were too anharmonic mostly came out at 0.4 to 0.9 times their measured conductivities, but CuI at 4 times. The force constants were fitted to the forces in 70 randomly displaced supercells, with Born charges found by perturbation theory with r²SCAN.", "By direction, the solution came to 1.19 W/(m K) along a, 1.15 along b and 1.55 along c, and its principal values are 1.15, 1.18 and 1.68. The lowest lies along b.", "The heat capacity is 2.39 MJ/(m³ K). In displacements as large as classical thermal motion's, the cubic forces are 23% of the harmonic ones. The strongest bonds set that figure, which says little of a loosely held atom. Over all the modes, most of which carry little heat, the phonons' widths are on average 8.5% of their frequencies. Four-phonon collisions make 15% of the scattering of those that carry the heat.", "Half of the heat is carried by phonons below 45 cm⁻¹, and nine tenths below 144, in a spectrum that reaches 892 and whose widest gap runs from 517 to 728. Half is carried by free paths of over 12 nm, in modes that hold 0.39% of the heat capacity. Half is carried by phonons that are faster than 2.8 km/s, and half by those that live longer than 3.4 ps. These medians follow whichever modes still carry the heat, so more scattering can raise them.", "By frequency, in steps of 50 cm⁻¹ from zero, the shares of the heat are 57, 28, 5, 2, 0, 1, 1 and 2%, with 5% above 400. By branch, counted from the lowest at each wavevector, the first 6 carry 29, 27, 21, 2, 4 and 1%, and the other 84 together 16%.", "These are the 8 modes with the largest shares of the heat on this mesh of 210 wavevectors, each with its number of equivalent wavevectors, its frequency, speed and lifetime, and their joint share: branch 3 at q = (0, 0, 1/5), ×2, 36 cm⁻¹, 5.7 km/s, 7.8 ps, 3.6%; branch 1 at q = (0, 1/7, 0), ×2, 18 cm⁻¹, 2.7 km/s, 33 ps, 3.6%; branch 3 at q = (0, 1/7, 0), ×2, 31 cm⁻¹, 4.6 km/s, 8.8 ps, 2.8%; branch 2 at q = (1/3, 0, −1/5), ×2, 28 cm⁻¹, 3.6 km/s, 9.7 ps, 2.7%; branch 2 at q = (0, 1/7, 0), ×2, 23 cm⁻¹, 3.5 km/s, 14 ps, 2.6%; branch 1 at q = (0, 0, 1/5), ×2, 22 cm⁻¹, 3.4 km/s, 15 ps, 2.6%; branch 2 at q = (1/3, 0, 0), ×2, 28 cm⁻¹, 3.4 km/s, 10 ps, 2.5%; branch 2 at q = (0, 0, 1/5), ×2, 22 cm⁻¹, 3.5 km/s, 14 ps, 2.5%. The modes nearest Γ also stand for the longer waves that the mesh misses, so their shares, and those of the lowest frequencies, depend on the mesh.", "It would be 13% higher without four-phonon scattering, the same with one isotope of each element, and the same by relaxation times. Tunnelling between modes gives 37% of it, or 0.49 W/(m K), which is left out of the shares of the heat above. Tunnelling isn't calculated again for any figure in grains, with one isotope or without four-phonon scattering. Our own correction for the longest sound waves, which phono3py's mesh samples poorly, gives 12% of the conductivity. In grains of 100 nm, whose walls scatter every phonon, it is 1.19 W/(m K), or 89% as much.", "At 600 K its phonons are strongly damped. Heat then also shifts their frequencies, which is left out, and can change the value by a third or more.", "A separate calculation of its harmonic spectrum, by frozen waves, found no imaginary mode at its own wavevectors."]}, "run_times": {"this_property": ["Drawing of randomly displaced supercells: 3 s on 4 vCPUs (Intel Xeon).", "r²SCAN single point, 74 runs: from 7 s (90 atoms, 2 k-points) to 48 s (150 atoms, 4 k-points) on 16 vCPUs (AMD EPYC), summing to 24 min.", "r²SCAN DFPT permittivity and Born charges with their ground state (30 atoms, 24 k-points, further k-points of its own for the field's response): 25 s on 16 vCPUs (AMD EPYC).", "phono3py and FourPhonon, phonon Boltzmann transport with three-phonon scattering and randomly sampled four-phonon processes, after a fit of force constants to given forces (30 atoms, 210 three-phonon q-points): 9.2 min on 16 vCPUs (AMD EPYC).", "Together these used 9.0 vCPU-hours."]}}